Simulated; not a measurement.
{"formula": "Cd2BeO3", "space_group": "Cmc2_1", "property": "point defect", "of": {"defect": "N on O's site", "site": ["O", "8b", 0.1367, 0.1936, 0.5453]}, "method": {"name": "HSE06 supercell at one k-point, with the atoms held where r²SCAN left them after a search in PBEsol, and corrected for its size", "program": "VASP 6.6.1, with our DFT code for the band gap and the permittivities, and pydefect 0.10.1 for the correction"}, "notes": ["Charges from +1 to −1 were calculated, in a supercell of 72 atoms whose images lie 9.9 Å apart. There, at one mean-value k-point, away from Γ, VASP relaxed twelve defect structures with PBEsol, and then, with r²SCAN, the best at each charge that the defect held. A relaxation stops, often at its first step in the second functional, once it is predicted to gain under 4 meV more in the first or 8 meV in the second, and that gain is counted. One that runs out of steps may have up to 50 meV left. The size correction (after Kumagai and Oba) uses a static permittivity of 9.6 to 14.1 by axis. Of two sites it is on the one that is lowest at a charge of −1, by 0.52 eV in PBEsol. Its other charges were started only there, and on another site its levels may differ.", "Each charge's spin was chosen at a k-point that splits degenerate levels, and in PBEsol unless another came close there, so a higher one may be the true one. Only the nearest neighbours are listed, so longer bonds may be left out.", "The remaining notes are on the crystal's structure and ground state.", "The gap of an oxide of Zn, Cd, In or tetravalent Sn in r²SCAN is often half the real one."], "structure": {"cell": {"a": 10.066, "b": 5.78, "c": 4.972}, "sites": [["Cd", "8b", 0.1554, 0.186, 0], ["Be", "4a", 0, 0.3484, 0.4795], ["O", "4a", 0, 0.4127, 0.1562], ["O", "8b", 0.1367, 0.1936, 0.5453]], "relaxed_in": "r²SCAN", "starting_structure": "a calculated one from the Alexandria database"}, "values": {"host_band_gap_eV": 2.15, "stable_charges": [1, 0, -1], "transition_levels": [{"charges": "+1/0", "above_valence_band_eV": 0.78, "below_conduction_band_eV": 1.37}, {"charges": "0/-1", "above_valence_band_eV": 1.57, "below_conduction_band_eV": 0.58}]}, "ground_state": {"method": "r²SCAN", "program": "our DFT code", "energy_above_hull_meV_per_atom": 82, "magnetic_order": "none"}, "notes_on_the_results": {"notes": ["VASP then ran HSE06 on three of the defect's structures and on the perfect cell, with the atoms held. Those are the states that were stable in r²SCAN or might become so, and the hybrid hasn't tested any other charge. The valence-band top is the perfect cell's highest level, moved by r²SCAN's step from its k-point to the true top, and the gap of 2.1 eV is HSE06's by our DFT code.", "As the Fermi level rises through the gap, the defect's charge goes from +1 to 0, then −1. (+1/0) lies 0.78 eV above the valence-band top and 1.37 eV below the conduction-band bottom. (0/−1) lies 1.57 eV above the valence-band top and 0.58 eV below the conduction-band bottom.", "Counting from the valence-band top, the study from r²SCAN's energies, in the same gap, has (+1/0) at 0.92 eV; (0/−1) at 1.66 eV.", "At a charge of −1, it has 1 Be at 1.71 Å and 4 Cd at 2.16 to 2.44 Å, where O had 1 Be at 1.67 Å and 3 Cd at 2.21 to 2.27 Å. At a charge of 0, with one unpaired electron and 65% of the atoms' spin on one N, it has 1 Be at 1.74 Å and 4 Cd at 2.21 to 2.60 Å, where O had 1 Be at 1.67 Å and 4 Cd at 2.21 to 2.72 Å. At a charge of +1, with two unpaired electrons and 65% of the atoms' spin on one N, it has 1 Be at 1.76 Å and 3 Cd at 2.26 to 2.43 Å, where O had 1 Be at 1.67 Å and 3 Cd at 2.21 to 2.27 Å."], "on_the_method": {"known_error": "Only two deep acceptors' levels were checked, which were 0.06 and 0.13 eV deeper than measured."}}, "run_times": {"this_property": ["Our DFT code, r²SCAN single point (12 atoms, 72 k-points): 12 s on 4 vCPUs (Intel Xeon Platinum 8259CL).", "Our DFT code, HSE06 single point with band energies (12 atoms, 150 k-points, bands at 3 k-points): 47 s on 16 vCPUs (AMD EPYC).", "Our DFT code, r²SCAN single point with band energies (12 atoms, 150 k-points, bands at 4 k-points): 7 s on 4 vCPUs (AMD EPYC 9R45).", "Our DFT code, r²SCAN DFPT Γ-point phonons, permittivity and Born charges with their ground state (12 atoms, 160 k-points, further k-points of its own for the field's response): 1.7 min on 16 vCPUs (AMD EPYC).", "pydefect, finite-size charge corrections, 13 runs: 2 to 4 s each on 4 vCPUs, summing to 35 s.", "Its runs, timed or not, include those on the perfect crystal, and the semilocal search for the defect's structures."]}}